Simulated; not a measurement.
{"formula": "CsSrCrF6", "space_group": "Imma", "property": "effective masses", "method": {"name": "r²SCAN+U without spin–orbit coupling or phonons, as the bare bands' conductivity masses, averaged over each edge's carriers at 300 K", "program": "The DFT code and BoltzTraP2 26.3.1"}, "notes": ["A carrier's mass is the harmonic mean over directions.", "The distance to the next band is the least at one k-point, among the states within 0.1 eV of the edge.", "The moments are held in their order, which a real crystal may have lost at 300 K. Another order, even of nearly the same energy, can halve or double a heavy mass.", "Values are capped at 50 mₑ. A heavier mass is only rough, and the interpolation's noise can make it far too light.", "These masses can depend strongly on the U, and with the same U two codes differed by a quarter in one of our tests. Real carriers in such a crystal may hop as small polarons, which are left out.", "Coordinates of k are in the reciprocal axes of the conventional cell.", "The remaining notes are on the crystal's structure and ground state.", "In our tests on five chlorides and bromides, the gap in r²SCAN with a U was up to 1.5 eV too narrow. We have tested no fluoride, whose gap may be several eV too narrow.", "r²SCAN+U can choose the wrong magnetic order, or give one to a crystal that really has none."], "caution": "Some of these results are doubtful; see the notes after them.", "structure": {"cell": {"a": 7.473, "b": 8.133, "c": 10.342}, "sites": [["Cs", "4e", 0, 0.25, 0.6001], ["Sr", "4a", 0, 0, 0], ["Cr", "4c", 0.25, 0.25, 0.25], ["F", "4e", 0, 0.25, 0.1983], ["F", "4e", 0, 0.25, 0.8863], ["F", "16j", 0.2234, 0.0846, 0.3782]], "relaxed_in": "r²SCAN+U (U = 1 eV on Cr)", "starting_structure": "a calculated one from the Alexandria database"}, "values": {"electron_mass_mₑ": 2.4, "electron_masses_by_direction_mₑ": {"along a": 0.83, "along c": 32, "along b": "over 50"}, "electron_density_of_states_mass_mₑ": 5.9, "effective_density_of_conduction_states_at_300_K_per_cm3": 3.6e+20, "conduction_bottom_at": "Γ", "distance_to_the_next_conduction_band_of_its_spin_eV": 0.84, "hole_mass_mₑ": "over 50", "hole_masses_by_direction_mₑ": {"along c": "over 50", "along b": "over 50", "along a": "over 50"}, "hole_density_of_states_mass_mₑ": 22, "effective_density_of_valence_states_at_300_K_per_cm3": 2.7e+21, "valence_top_at": "zone-boundary point k = (0.5, 0, 0.5)", "distance_to_the_next_valence_band_of_its_spin_eV": 0.29}, "ground_state": {"method": "r²SCAN+U", "program": "dft", "energy_above_hull_meV_per_atom": 18, "magnetic_order": "antiferromagnetic"}, "notes_on_the_results": {"notes": ["Electrons, whose edge lies at Γ: 0.83 mₑ along a, 32.2 along c and 53 along b, with a harmonic mean of 2.39. Their density-of-states mass, with all bands and valleys, is 5.92 mₑ. At the edge's own wavevector, the next band of its spin lies 0.94 eV higher. Among the states within 0.1 eV of the edge, that vertical distance falls to about 0.84 eV.", "The valence band comes within 0.02 eV of its top at Γ too.", "Holes, whose edge lies at the zone-boundary point k = (0.5, 0, 0.5): 75 mₑ along c, 120 along b and 150 along a, with a harmonic mean of 110. Their band comes within 0.02 eV of that edge at Γ, where the gap counts as direct. Their density-of-states mass, with all bands and valleys, is 22.4 mₑ. At the edge's own wavevector, the next band of its spin lies 0.33 eV lower. Among the states within 0.1 eV of the edge, that vertical distance falls to about 0.29 eV."], "on_the_method": {"known_error": "We have no test on magnets or on bands as narrow as its holes', whose masses depend strongly on the functional and the U, and whose real carriers often hop as small polarons."}}, "run_times": {"this_property": ["r²SCAN+U single point with band energies, 5 runs (18 atoms, 5×5×5 k-mesh, spin-polarised): from 24 s (bands at 265 k-points) to 66 s (bands at 320 k-points) on 16 vCPUs, summing to 3.0 min.", "BoltzTraP2, band interpolation and Boltzmann transport (18 atoms, 8 bands, 582 irreducible k-points): 5 s on 4 vCPUs (AMD EPYC).", "Together these used 49 vCPU-minutes."]}}